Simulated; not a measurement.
{"formula": "Sc6As2Te3Se", "space_group": "C2/m", "property": "optical response and colour of a metal", "method": {"name": "r²SCAN", "program": "dft", "known_error": "In our tests on 21 metals, its reflectance near 633 nm missed the measured one by 4 percentage points in the median, but by 19 to 28 in copper, TiN and AuAl₂, and in an earlier test by 38 in VN."}, "notes": ["The spectrum is that of independent particles, without local fields or spin–orbit coupling. The free electrons' damping isn't calculated, but taken as 0.1 eV. The transitions between bands are smeared by 0.1 eV, and their lifetimes, which would smooth peaks and dips, are left out.", "A reflectance is a flat surface's at normal incidence, and the colour is that of its mirror reflection in daylight. They and ε are means over polarisations. The film is free-standing and has that mean ε, and the sunlight is AM1.5G. The sphere is far smaller than the wavelength, and a value for a range is a mean over photon energy. The dip is the lowest clear local minimum from 390 to 750 nm, and its place is only rough.", "The lowest plasmon is taken as the first energy at which ε₁ rises through zero with an ε₂ under 2, or under 5 if that zero is sharp. The strongest peak of energy loss can lie far higher. Over 8 eV ε₁ often grazes zero, so the plasmon can be many eV wide, and another zero could have counted. Its energy hasn't been tested against measurement."], "values": {"unscreened_plasma_energy_of_free_electrons_eV": 3.01, "least_unscreened_plasma_energy_over_polarisations_eV": 2.16, "polarisation_of_plasmon_and_onset": "in the direction in which the crystal conducts best", "lowest_plasmon_eV": 17.17, "interband_onset_eV": null, "reflectance_percent": {"450 nm": 28, "550 nm": 28, "633 nm": 29, "650 nm": 29}, "permittivity_at_633_nm": {"ε1": 3.9, "ε2": 6.8}, "dip_in_reflectance": {"wavelength_nm": 460, "reflectance_percent": 28}, "interband_ε2": {"0.5 eV": 26, "0.75 eV": 5.8, "1 eV": 4.3, "1.25 eV": 10, "1.5 eV": 11, "2 eV": 6.6, "3 eV": 6.7, "5 eV": 8.8}, "colour_CIELAB": {"L*": 60, "a*": 0, "b*": 0, "C*": 0}, "sunlight_absorbed_by_an_opaque_piece_percent": 60, "daylight_through_a_10_nm_film_percent": 52, "width_of_hyperbolic_range_eV": 0.46, "absorption_of_a_small_sphere_in_water_um2_per_um3": {"400 to 700 nm": 14, "700 to 1350 nm": 13}, "mean_interband_ε2_from_800_to_2500_nm": 9.1}, "structure": {"cell": {"a": 17.61, "b": 3.985, "c": 8.103, "beta": 104.63}, "sites": [["Sc", "4i", 0.1622, 0, 0.6098], ["Sc", "4i", 0.1756, 0, 0.0629], ["Sc", "4i", 0.4893, 0, 0.265], ["As", "4i", 0.3331, 0, 0.1661], ["Te", "2a", 0, 0, 0], ["Te", "4i", 0.3352, 0, 0.6656], ["Se", "2c", 0, 0, 0.5]], "relaxed_in": "r²SCAN", "starting_structure": "a calculated one from the Alexandria database"}, "ground_state": {"method": "r²SCAN", "program": "dft", "energy_above_hull_meV_per_atom": 39, "magnetic_order": "none"}, "notes_on_the_results": {"notes": ["The free electrons' plasma energy is 3.01 eV (3.5 along b, 3.2 at 46° from c and 2.2 at 31° from a). The plasmon is given for light polarised in the direction in which the crystal conducts best. That polarisation's ε₁ first rises through zero at 1.32 eV, but with an ε₂ of 6.2 that is too damped to count as a plasmon. The lowest zero that is sharp, or has little loss, is the plasmon at 17.17 eV.", "Up to 8 eV, the mean ε₂ of the transitions between bands has local peaks of 13 at 1.4 eV and 11 at 4.1 eV. For light polarised in the direction in which the crystal conducts best, the ε₂ of the transitions between bands is already over 1 at 0.3 eV, the lowest energy that is looked at, so no onset is given. A clear window, in which it stays under 1 just above the plasmon, is looked for only where the plasmon lies under 5 eV.", "At 633 nm, depending on the polarisation, the reflectance runs from 26 to 34%, a contrast of 8 points.", "Between 0.5 and 5 eV, a small sphere of it in water absorbs with its most prominent peak at 1.16 eV, where its cross-section for each volume is 18 μm² per μm³ and ε is −3.7 + 4.6i for the polarisation that absorbs most. By 5 eV that cross-section has risen further, to 49. The sphere's plasmon needs ε₁ near −3.5 and a small ε₂.", "From 0.67 eV to 1.13 eV the crystal is hyperbolic: ε₁ is negative for one polarisation and positive for another, and in both larger in size than ε₂. The loss matters least at 0.87 eV, where ε is −19 + 6.2i along b and 13 + 4.2i at 34° from c. Its lower end is set by the positive ε₁, and just beyond it ε is 4.2 + 4.4i at 34° from c. Its upper end is set by the negative ε₁, and just beyond it ε is −4.4 + 4.5i along b."]}, "run_times": {"this_property": ["r²SCAN single point with independent-particle optics (12 atoms, 240 k-points, 120-point k-mesh for the optics, 189 bands, k·p interpolation between the k-points): 53 s on 16 vCPUs (AMD EPYC)."]}}